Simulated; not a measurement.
{"formula": "Sr5AgO6", "space_group": "C2/m", "property": "refractive index and optical absorption", "method": {"name": "r²SCAN by independent particles, moved to HSE06's gap, without excitons, local fields, phonons or spin–orbit coupling", "program": "dft", "known_error": "We have no test on magnets, and in our tests on 54 other crystals with direct gaps over 1.2 eV, it missed the refractive index measured below the gap by 3% on average."}, "notes": ["The onsets share the error of HSE06's gap. We have no test on such magnets, and in our tests on 44 magnetic insulators of 3d metals HSE06 missed the measured gap by 0.7 eV on average.", "The remaining notes are on the crystal's structure and ground state.", "r²SCAN can choose the wrong magnetic order, or give one to a crystal that really has none."], "caution": "Some of these results are doubtful; see the notes after them.", "values": {"refractive_index_at_long_wavelengths": 2.16, "electronic_permittivity": 4.72, "refractive_index_at_589_nm": 3.12, "refractive_index_at_589_nm_by_polarisation": {"at 34° from c": 1.93, "along b": 3.7, "at 56° from a": 3.74}, "birefringence_at_long_wavelengths": 0.444, "birefringence_at_589_nm": 1.815, "abbe_number": null, "onset_of_direct_absorption_at_1_per_μm_eV": 1.54, "onset_above_band_gap_eV": 0.04, "onset_of_direct_absorption_at_10_per_μm_eV": 2.06, "direct_absorption_at_589_nm_per_μm": 15, "efficiency_of_an_ideal_solar_cell_0.5_μm_thick_by_direct_absorption_percent": 23.6}, "structure": {"cell": {"a": 6.353, "b": 10.61, "c": 6.352, "beta": 112.22}, "sites": [["Ag", "2a", 0, 0, 0], ["Sr", "2d", 0, 0.5, 0.5], ["Sr", "4g", 0, 0.3361, 0], ["Sr", "4h", 0, 0.1616, 0.5], ["O", "4i", 0.2633, 0, 0.7289], ["O", "8j", 0.2371, 0.1623, 0.2406]], "relaxed_in": "r²SCAN", "starting_structure": "a calculated one from the Alexandria database"}, "ground_state": {"method": "r²SCAN", "program": "dft", "energy_above_hull_meV_per_atom": 78, "magnetic_order": "antiferromagnetic", "kind_of_order_is_decided_in_this_method": false}, "notes_on_the_results": {"notes": ["Every transition is moved up by 0.90 eV, which makes the least direct gap 1.52 eV, as in HSE06. That is also its band gap, to within 0.02 eV.", "The transition across r²SCAN's least direct gap is forbidden or nearly so: its Kane energy 2|p|²/m is under 0.01 eV. No transition at that point up to 3.0 eV higher has a mean Kane energy of 1 eV.", "Some polarisation reaches 1 per μm at 1.53 eV, but from 1.82 to 1.98 eV none does, and only at 2.19 eV do they all. The first polarisation lies at 49° from a and the last at 33° from c, 84° apart. In between, the strongest absorption falls back to 0.12 per μm, at 1.68 eV.", "Up to 9 eV, the mean ε₂, smoothed by 0.1 eV, has peaks of 6.4 at 2.3 eV and 3.2 at 6.6 eV.", "Light of 589 nm lies above the direct gap, so the index there is the real part of a complex one, which we haven't tested and which can change fast with the wavelength. The mean index doesn't rise from 656 nm to 486, where it is 2.60 and 1.50, so it has no Abbe number.", "The mean indices, the absorption, its onsets and the efficiency are from n and k averaged over the three principal polarisations, whose permittivities are the eigenvalues of the complex tensor. The electronic permittivity is the mean of those eigenvalues in the static limit, and so needn't be the mean index squared. At 589 nm the three polarisations have indices of 1.93, 3.70 and 3.74, and coefficients 4πk/λ of 0.26, 26 and 19 per μm. The onsets that are given for single polarisations are for linear ones, which needn't be these. Where the polarisations differ much, a real film or powder can be far from their mean, depending on its grains' size and orientation.", "Sunlight (AM1.5G) offers 29.1 mA/cm² above the band gap of 1.50 eV, of which a film 500 nm thick on a mirror, with no reflection at its front, absorbs 21.5. With only the radiative loss of a perfect absorber with that gap, a film's efficiency would be 23.6%. That is as uncertain as the absorption near the edge.", "The shift exceeds the gap that it corrects, so the strength of the absorption near the edge is uncertain. Where that absorption is strong, the index is uncertain too, even at long wavelengths. In a magnet one shift for all transitions is crude, and those within an ion's own shell, which colour many such crystals, are missing.", "A weaker band lies below the main absorption, and the onset at 1 per μm may be either's.", "The remaining notes are on the crystal's structure and ground state.", "The magnetic order is undecided, since the lowest states are too close to rank with confidence.", "The gap depends on the order: in r²SCAN and on the same k-points, another state, with a net moment of 1.0 μB per formula unit, has a gap that is 0.14 eV narrower.", "Without a U, the gap in r²SCAN of a compound with moments on an open d shell can be several times too narrow."]}, "run_times": {"this_property": ["HSE06 single point with band energies (24 atoms, 24 k-points, bands at 4 k-points, spin-polarised): 54 s on 16 vCPUs (AMD EPYC).", "r²SCAN single point with independent-particle optics (24 atoms, 108 k-points, 236 bands, k·p interpolation between the k-points, spin-polarised): 89 s on 16 vCPUs (AMD EPYC).", "r²SCAN single point with independent-particle optics (24 atoms, 108 k-points, 1 k-point for the optics, 82 empty bands, spin-polarised): 34 s on 16 vCPUs (AMD EPYC).", "Together these used 47 vCPU-minutes."]}}